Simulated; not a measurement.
{"formula": "Pd2GaAl4", "space_group": "R-3m", "property": "Bader charges", "method": {"name": "r²SCAN, with Bader's analysis of the density", "program": "our DFT code", "known_error": "In our tests on over 100 crystals, our DFT code's and VASP's mean charges of an element differed by 0.01 e in the median, and by about 0.3 e at most, in perchlorates, where our DFT code's match a calculation with all the electrons."}, "notes": ["Sites are numbered by element in the order of the structure's list, and are given only where an element's atoms differ by 0.05 e or more.", "A Bader charge is not an oxidation state: in a salt it's usually smaller, and in an alloy it also counts how the atoms share the space.", "Our own script averages the atoms' charges, and gives any maximum of the density on a bond between two like atoms of a non-metal or metalloid to those atoms.", "Electrons between the atoms, as in an electride, count as an atom's unless the density has a maximum there."], "values": {"mean_charges_e": {"Pd": -3.03, "Ga": -0.39, "Al": 1.61}, "charges_of_unlike_sites_e": {"Al1": 1.74, "Al2": 1.48}, "mean_basin_volumes_Å3": {"Pd": 31.3, "Ga": 21.8, "Al": 9.6}}, "structure": {"cell": {"a": 4.062, "c": 25.793}, "sites": [["Pd", "6c", 0, 0, 0.0975], ["Ga", "3a", 0, 0, 0], ["Al", "6c", 0, 0, 0.1969], ["Al", "6c", 0, 0, 0.3935]], "relaxed_in": "r²SCAN", "starting_structure": "a calculated one from the Alexandria database"}, "ground_state": {"method": "r²SCAN", "program": "our DFT code", "energy_above_hull_meV_per_atom": 114, "magnetic_order": "none"}, "run_times": {"this_property": ["Our DFT code, r²SCAN single point with Bader charges (7 atoms, 800 k-points): 19 s on 4 vCPUs (AMD EPYC)."]}}